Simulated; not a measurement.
{"material": "amorphous Hf₀.₉Al₀.₁O₁.₉₅ on InAlAs₂", "family": "amorphous insulators on silicon, germanium and other cubic channels", "design": {"channel": "InAlAs2", "host": "Hf", "guest": "Al", "share": 0.1, "nitrogen": 0}, "what": "one cell of amorphous Hf₀.₉Al₀.₁O₁.₉₅", "formula": "Al4Hf31O68", "method": "Quenched from the melt with the learned potential PET-MAD, which also gave the vibrations, and relaxed with its cell in r²SCAN (our DFT code). The gap with vibrations is from one snapshot, so its difference from the gap at rest is noisy. A gap is at Γ. It passes over one filled level for every 20 anions, and up to as many empty ones that are spread over fewer than ten atoms. The optical permittivity is from r²SCAN in VASP.", "check_against_measurements": {"summary": "This method failed its check, against internal photoemission from one group on 12 channels and photoemission from seven groups on silicon. Between channels, a change in the insulator's conduction edge over the channel's valence edge was 0.68 eV off (root mean square), where 0.5 was allowed and predicting no change gives 0.70. A change of insulator was 0.69 eV off for electrons, against 0.64, and 0.87 for holes, against 0.92. Without silica, both were about twice as far off as predicting no change. Against internal photoemission, the conduction edges of insulators other than silica lay 0.5 eV too low on silicon, on average, and 0.5 eV too high on germanium. Barriers for holes were 0.7 eV too high on average, and Al₂O₃'s and HfO₂'s on silicon 0.9 to 2.3 eV too high. Nine of the alloy channels weren't compared, SiGe among them. The channel's gap, which the barrier for electrons subtracts, is unchecked, as are the density, the permittivity and the bonds.", "properties": {}}, "caveats": ["By our own rule, a cell is partly crystallised if its cations' strongest Bragg peak is over half a perfect crystal's. Glassy ones have 0.15 to 0.4 of it, and some lie between.", "The hybrid's gaps of these glasses can miss those of real films by about 2 eV either way. Silica's is 9.9 eV against a measured 8.9 (Afanas'ev and Stesmans, 2000)."], "quench_ps": 13.8, "partly_crystallised": false, "density_g_cm3": 8.505, "optical_permittivity_zz": 4.026, "gap_ev": {"r2scan": 4.668, "hse06": 5.762, "dielectric_dependent_pbe0": 6.504, "dielectric_dependent_pbe0_with_vibrations": 6.088}, "cations": {"Al": {"anions_around": 4.25, "median_bond_angstrom": 1.796}, "Hf": {"anions_around": 6.258, "median_bond_angstrom": 2.098}}, "largest_force_left_ev_angstrom": 0.048, "structure_from_learned_potential": {"lattice_angstrom": [[10.955, 0.0, 0.0], [0.0, 10.955, 0.0], [0.0, 0.0, 10.955]], "sites_fractional": [["O", 0.6452, 0.8655, 0.6886], ["Hf", 0.6028, 0.2393, 0.4475], ["Hf", 0.3817, 0.6023, 0.6087], ["O", 0.573, 0.0871, 0.7967], ["Hf", 0.8949, 0.0818, 0.4722], ["O", 0.0368, 0.7411, 0.5554], ["O", 0.133, 0.0481, 0.2629], ["Hf", 0.072, 0.9076, 0.6117], ["O", 0.1074, 0.6946, 0.9582], ["O", 0.9623, 0.1498, 0.1228], ["Hf", 0.1351, 0.214, 0.1552], ["O", 0.3233, 0.5027, 0.4571], ["O", 0.5761, 0.8834, 0.9268], ["O", 0.9752, 0.4093, 0.7322], ["Hf", 0.5605, 0.5384, 0.8878], ["Hf", 0.1199, 0.5528, 0.0839], ["O", 0.668, 0.6539, 0.8099], ["O", 0.9162, 0.2562, 0.5509], ["Hf", 0.2185, 0.1013, 0.4262], ["O", 0.765, 0.3495, 0.2196], ["O", 0.6333, 0.1185, 0.2879], ["Hf", 0.7262, 0.0298, 0.6935], ["O", 0.3266, 0.0381, 0.7995], ["O", 0.7456, 0.9988, 0.0873], ["O", 0.4622, 0.0071, 0.6116], ["O", 0.3831, 0.7669, 0.7131], ["O", 0.9857, 0.9144, 0.4128], ["O", 0.3125, 0.8619, 0.9446], ["O", 0.2522, 0.5255, 0.9554], ["O", 0.56, 0.6028, 0.5663], ["Hf", 0.4567, 0.8195, 0.0675], ["Hf", 0.4724, 0.9144, 0.7773], ["Hf", 0.4592, 0.149, 0.2029], ["O", 0.7796, 0.7292, 0.4875], ["O", 0.0688, 0.0936, 0.5433], ["O", 0.4612, 0.4375, 0.0399], ["O", 0.023, 0.3597, 0.2685], ["Hf", 0.6912, 0.5678, 0.4531], ["O", 0.136, 0.3661, 0.0499], ["Hf", 0.6715, 0.9279, 0.2546], ["O", 0.2327, 0.9324, 0.5141], ["O", 0.3622, 0.7526, 0.2037], ["O", 0.6752, 0.5394, 0.0582], ["O", 0.715, 0.1031, 0.5179], ["O", 0.2255, 0.5385, 0.2386], ["Hf", 0.3087, 0.349, 0.9536], ["Al", 0.9892, 0.7956, 0.9035], ["O", 0.0271, 0.5589, 0.4304], ["O", 0.2208, 0.2613, 0.3256], ["Hf", 0.2803, 0.6801, 0.8614], ["Hf", 0.1597, 0.4297, 0.3856], ["O", 0.1981, 0.6154, 0.7007], ["Hf", 0.642, 0.2382, 0.8838], ["Hf", 0.3825, 0.6178, 0.3164], ["O", 0.048, 0.7596, 0.2336], ["Hf", 0.8112, 0.3642, 0.6629], ["O", 0.4456, 0.6726, 0.9564], ["O", 0.6747, 0.4043, 0.812], ["Hf", 0.952, 0.0902, 0.9387], ["Hf", 0.0927, 0.2564, 0.666], ["O", 0.1036, 0.8973, 0.8009], ["O", 0.3908, 0.0632, 0.3644], ["O", 0.2379, 0.2889, 0.7912], ["O", 0.8474, 0.054, 0.2948], ["Hf", 0.9467, 0.7271, 0.3884], ["Hf", 0.992, 0.9343, 0.2115], ["O", 0.8059, 0.2103, 0.9739], ["O", 0.5054, 0.2606, 0.5885], ["Al", 0.8941, 0.4455, 0.2351], ["O", 0.1302, 0.4113, 0.5649], ["Hf", 0.785, 0.6703, 0.1269], ["Hf", 0.7745, 0.1727, 0.1546], ["O", 0.8856, 0.9619, 0.618], ["Al", 0.7308, 0.8955, 0.9653], ["Hf", 0.0372, 0.562, 0.6292], ["Hf", 0.4211, 0.9076, 0.4705], ["O", 0.7627, 0.2054, 0.7415], ["O", 0.9966, 0.9199, 0.0213], ["O", 0.1457, 0.0997, 0.9888], ["O", 0.6299, 0.7775, 0.1389], ["Hf", 0.5857, 0.4162, 0.1672], ["O", 0.8325, 0.7661, 0.9817], ["O", 0.5967, 0.2348, 0.0815], ["Hf", 0.3898, 0.189, 0.7098], ["O", 0.4144, 0.5274, 0.7734], ["O", 0.817, 0.9772, 0.854], ["O", 0.8276, 0.8187, 0.2497], ["O", 0.4982, 0.9806, 0.1523], ["Al", 0.211, 0.9841, 0.8972], ["O", 0.5584, 0.5524, 0.3021], ["O", 0.3709, 0.7286, 0.4608], ["O", 0.5022, 0.3085, 0.3022], ["O", 0.9321, 0.7222, 0.7649], ["O", 0.8234, 0.5483, 0.6112], ["O", 0.2598, 0.201, 0.5776], ["O", 0.9362, 0.5399, 0.1074], ["Hf", 0.77, 0.7212, 0.6834], ["O", 0.8191, 0.5771, 0.3022], ["O", 0.5765, 0.8686, 0.3911], ["O", 0.7078, 0.3825, 0.4884], ["O", 0.3245, 0.2198, 0.0978], ["O", 0.4586, 0.2806, 0.8608], ["O", 0.0162, 0.1458, 0.7845]]}, "structure_after_r2scan": {"lattice_angstrom": [[10.923, 0.145, -0.014], [0.145, 11.118, -0.336], [-0.014, -0.336, 10.83]], "sites_fractional": [["O", 0.6499, 0.8589, 0.6864], ["Hf", 0.5986, 0.2347, 0.4504], ["Hf", 0.3918, 0.6053, 0.6158], ["O", 0.5741, 0.0786, 0.7951], ["Hf", 0.8972, 0.0858, 0.4665], ["O", 0.0397, 0.7495, 0.5612], ["O", 0.1264, 0.0496, 0.2555], ["Hf", 0.0797, 0.9168, 0.6011], ["O", 0.1012, 0.6982, 0.9561], ["O", 0.958, 0.172, 0.1114], ["Hf", 0.1311, 0.2205, 0.1505], ["O", 0.3265, 0.5121, 0.4592], ["O", 0.5699, 0.8783, 0.928], ["O", 0.9745, 0.4139, 0.7342], ["Hf", 0.5584, 0.5364, 0.8994], ["Hf", 0.1117, 0.5719, 0.0913], ["O", 0.6627, 0.6513, 0.8264], ["O", 0.9104, 0.2573, 0.5466], ["Hf", 0.2199, 0.1062, 0.4175], ["O", 0.7657, 0.3516, 0.2133], ["O", 0.639, 0.1249, 0.2836], ["Hf", 0.7278, 0.0236, 0.6817], ["O", 0.3277, 0.0274, 0.8028], ["O", 0.7421, 0.9979, 0.0823], ["O", 0.4588, 0.9911, 0.6034], ["O", 0.3823, 0.7609, 0.732], ["O", 0.993, 0.9075, 0.408], ["O", 0.2997, 0.8591, 0.9644], ["O", 0.2482, 0.5299, 0.9647], ["O", 0.5763, 0.6099, 0.5795], ["Hf", 0.454, 0.8253, 0.0772], ["Hf", 0.4785, 0.9089, 0.7699], ["Hf", 0.4596, 0.1567, 0.1981], ["O", 0.7858, 0.7187, 0.4938], ["O", 0.0708, 0.1001, 0.5362], ["O", 0.4586, 0.4384, 0.046], ["O", 0.0237, 0.3706, 0.2683], ["Hf", 0.6966, 0.5584, 0.4515], ["O", 0.1393, 0.3725, 0.0589], ["Hf", 0.6793, 0.9346, 0.252], ["O", 0.2345, 0.9366, 0.494], ["O", 0.3805, 0.7823, 0.2415], ["O", 0.6713, 0.5371, 0.0664], ["O", 0.7155, 0.0951, 0.5081], ["O", 0.2279, 0.5487, 0.2424], ["Hf", 0.3046, 0.3533, 0.961], ["Al", 0.9833, 0.7964, 0.8985], ["O", 0.0305, 0.5654, 0.4366], ["O", 0.219, 0.2628, 0.3246], ["Hf", 0.278, 0.6772, 0.8715], ["Hf", 0.1632, 0.4356, 0.3861], ["O", 0.1998, 0.6145, 0.7037], ["Hf", 0.6375, 0.2354, 0.8768], ["Hf", 0.3806, 0.6247, 0.321], ["O", 0.0501, 0.7358, 0.2189], ["Hf", 0.8096, 0.3633, 0.6688], ["O", 0.4401, 0.6692, 0.9774], ["O", 0.6734, 0.4012, 0.8178], ["Hf", 0.9541, 0.0865, 0.9299], ["Hf", 0.0925, 0.2623, 0.668], ["O", 0.0964, 0.9022, 0.7984], ["O", 0.3955, 0.0734, 0.3598], ["O", 0.2333, 0.285, 0.7975], ["O", 0.8587, 0.0512, 0.283], ["Hf", 0.9445, 0.7256, 0.3938], ["Hf", 0.0022, 0.9189, 0.2103], ["O", 0.7967, 0.1943, 0.9641], ["O", 0.5041, 0.2442, 0.597], ["Al", 0.8932, 0.4457, 0.2202], ["O", 0.1275, 0.4093, 0.5619], ["Hf", 0.7844, 0.6718, 0.1215], ["Hf", 0.7745, 0.171, 0.1485], ["O", 0.8946, 0.9741, 0.611], ["Al", 0.7284, 0.8954, 0.9561], ["Hf", 0.0356, 0.5685, 0.6347], ["Hf", 0.4225, 0.9055, 0.4445], ["O", 0.754, 0.2012, 0.729], ["O", 0.995, 0.9208, 0.0226], ["O", 0.142, 0.0977, 0.9865], ["O", 0.6302, 0.7796, 0.1405], ["Hf", 0.5856, 0.4146, 0.1712], ["O", 0.831, 0.7673, 0.979], ["O", 0.594, 0.2355, 0.0792], ["Hf", 0.3854, 0.1771, 0.7129], ["O", 0.4165, 0.5284, 0.7777], ["O", 0.82, 0.9655, 0.8448], ["O", 0.8333, 0.8166, 0.2497], ["O", 0.5027, 0.9871, 0.1517], ["Al", 0.2118, 0.9774, 0.8988], ["O", 0.555, 0.5526, 0.31], ["O", 0.3851, 0.731, 0.4761], ["O", 0.5024, 0.3119, 0.306], ["O", 0.9284, 0.7055, 0.7624], ["O", 0.8214, 0.5381, 0.609], ["O", 0.2609, 0.1991, 0.5791], ["O", 0.9317, 0.5348, 0.0941], ["Hf", 0.7571, 0.7043, 0.6908], ["O", 0.8205, 0.5779, 0.2974], ["O", 0.5924, 0.8801, 0.392], ["O", 0.6972, 0.3781, 0.4932], ["O", 0.3235, 0.2194, 0.0928], ["O", 0.4547, 0.2787, 0.8601], ["O", 0.01, 0.1569, 0.7817]]}, "run_times": ["r²SCAN and HSE06 on the channel's crystal in our DFT code (8 atoms): 322 s on 16 vCPUs (Intel Xeon).", "melt, quench and vibrations of the glass with PET-MAD, 6 runs (103 atoms): 2,058 to 2,235 s each on 4 vCPUs (AMD EPYC).", "r²SCAN relaxation of the glass in our DFT code, 6 runs (103 atoms): 117 to 565 s each on 16 vCPUs (AMD EPYC, Intel Xeon).", "levels of the glass in our DFT code, once with HSE06 and twice with dielectric-dependent PBE0, 6 runs (103 atoms): 446 to 1,844 s each on 16 vCPUs (AMD EPYC, Intel Xeon).", "melt and quench of the insulator on the channel with PET-MAD, 10 runs (230 atoms): 615 to 1,079 s each on 16 vCPUs (AMD EPYC, Intel Xeon).", "r²SCAN relaxation of the stack in our DFT code, 10 runs (230 atoms): 261 to 886 s each on 16 vCPUs (AMD EPYC, Intel Xeon)."]}